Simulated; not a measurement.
{"title": "Next cycle's ligand exchange, on α-cristobalite SiO₂(101) with 4.9 single silanols per nm²: first SnCl₄ binds at O–H and loses Cl as HCl; then H₂O replaces the grafted group's Cl with OH, releasing HCl (three times); and in this step Sn(NMe₂)₄ binds at the grafted group's O–H and loses NMe₂ as HNMe₂", "sort": "next cycle's ligand exchange", "process": "Steps of this sort occur in a precursor's half-cycle of atomic layer deposition. These molecules and this surface are one of many combinations that were calculated for comparison, and need not be a working process.", "equation": "Sn–O–H* + Sn(NMe₂)₄ → Sn–O–Sn(NMe₂)₃* + HNMe₂", "notation": "A star marks what is bound to the surface. The atoms before a grafted atom count the surface's hydrogens that its ligands have taken, and it may be bonded to more. NMe₂ is dimethylamido.", "surface": "α-cristobalite SiO₂(101) with 4.9 single silanols per nm², carrying the product of O–H* + SnCl₄ → O–SnCl₃* + HCl, and then of O–SnCl₃* + H₂O → O–SnCl₂(OH)* + HCl, and then of O–SnCl₂(OH)* + H₂O → O–SnCl(OH)₂* + HCl, and then of O–SnCl(OH)₂* + H₂O → O–Sn(OH)₃* + HCl. Its Sn atom is bonded to one O and one OH of the face's own", "molecules": ["SnCl₄, tin tetrachloride", "H₂O, water", "Sn(NMe₂)₄, tetrakis(dimethylamido)tin (TDMASn)", "HNMe₂, dimethylamine"], "series": [{"series": "on α-cristobalite SiO₂(101) with 4.9 single silanols per nm²: first SnCl₄ binds at O–H and loses Cl as HCl; then H₂O replaces the grafted group's Cl with OH, releasing HCl (three times); and in this step M(NMe₂)₄ binds at the grafted group's O–H and loses NMe₂ as HNMe₂", "what_changes": "the central atom M", "here": "Sn"}, {"series": "on α-cristobalite SiO₂(101) with 4.9 single silanols per nm², at a grafted M–OH: Sn(NMe₂)₄ binds at O–H and loses NMe₂ as HNMe₂", "what_changes": "the hydroxide or amide that is grafted beneath", "here": "Sn(OH)₃"}], "method": {"slab": "The slab was cut from the bulk crystal, with two sheets of tetrahedra. Its lowest layers are held at the bulk's places, and their cut bonds are capped with H. Its top was annealed with the learned potential PET-MAD-S 1.6, and r²SCAN+rVV10 then chose among several forms. The cell has r²SCAN+rVV10's own lattice constants. For this record DFT relaxed all but the 40 held atoms of the slab's 118 (SnSi₃₂H₁₈O₆₇), in a periodic cell of 12.86 by 12.86 Å at 99° (1.63 nm²) that is 27.5 Å high. Any DFT that went into making the slab beforehand, as for its lattice constants, was done in our DFT code, another plane-wave PAW code.", "dft": "Plane-wave PAW DFT in VASP 6.6.1, with a cutoff of 500 eV, the Γ point alone, Gaussian smearing of 0.01 eV and a dipole correction. Each gas is one molecule in a box, at the same cutoff. The PAW datasets are VASP's C_GW_new, H_GW, N_GW_new, O_GW_new, Si and Sn_d, whose projectors are applied in real space on slabs. Structures were converged on r²SCAN+rVV10's own forces, to 0.03 eV/Å unless a doubt says otherwise, by our optimiser, in which a learned potential only chooses the next point. Each energy is then a single point from a fresh start, with its total moment held at a whole number. Where a closed shell on a slab had orbitals that polarise easily, or a narrow gap, a start with opposed moments was tried too, and a triplet if that won, if the gap was narrow or, in r²SCAN+rVV10, if one atom had filled and empty levels close together. A molecule with a small gap was tried at other total moments. Other methods began from r²SCAN+rVV10's moments, and on a slab kept an open shell's total. The lowest state is given, and that search can miss a lower one. The values in HSE06-D3(BJ), rev-vdW-DF2 and RPBE are such single points on r²SCAN+rVV10's structures, and not those methods' own minima or saddles. RPBE has no dispersion term, so can put a state that dispersion binds, as it does a large adsorbed molecule, far too high. Short launches in RPBE start each run, seed its spins, and print the charges of r²SCAN+rVV10's orbitals, which they then hold still. Their energies and forces, of which VASP can warn, aren't used.", "search": "Paths were searched with the potential PET-MAD (PET-MAD-S 1.6, learned from r²SCAN without spin), with D3(BJ) added. From 8 choices of reacting atoms it relaxed 224 poses with the bonds half made, tried to climb from 32 of them to saddles, and drove the bonds from 20 other starts, and found 35 paths, repeats included. The choices were of these sorts: at an OH bonded to one Sn, with that group's own hydrogen; at an OH bonded to one Sn, with the proton of a neighbour, an OH bonded to one Sn. A second learned potential made 192 further searches for saddles and relaxed 200 poses of the adsorbed gas. The path that is given began as the second potential's proposal. 6 of the lowest paths were then tried in DFT. The record gives one that runs downhill from the gas if there is one, and otherwise the lowest, preferring those without side reactions. Each saddle has a negative curvature in DFT, and was followed down on both sides. A lower path, or another reaction altogether, may exist. Any barrier between the gas and the path's start wasn't searched for in DFT.", "zero_point_terms": "They are harmonic, from the vibrations of 16 atoms at and around the reacting bonds, with all the others held. Each is for r²SCAN+rVV10's own states, and needn't suit a method whose value is between others. None is given for a value whose free molecule isn't wholly among those atoms. DFT's are from central differences of 0.03 Å, which soften the turning of an X–H, so that a free H₂'s or HF's reads up to about 200i cm⁻¹. "}, "known_errors": ["This sort of step missed our check against measurements. Against 4 measured apparent activation energies, of silanes with silica's OH and of water with Al–CH₃, with zero-point terms added, r²SCAN+rVV10 was off by 0.27 eV on average (31% of their mean size), and too low in 2. On the same structures the error was 0.26 eV (30%) in HSE06-D3(BJ), 0.28 eV (33%) in rev-vdW-DF2, 0.48 eV (56%) in RPBE. Of 5 differences over 0.3 eV between those cases, r²SCAN+rVV10 had the right sign in 3, and was off by 0.45 eV (55%) on average. One reference was measured in supercritical CO₂, and one is our slope through two measured rates. No barrier of a metal precursor, or on a nitride, was checked. As a rough test of energies, one molecule's ligand exchanges in r²SCAN+rVV10 released this share of a whole cycle's measured heat, which includes the film's condensation: 72% for Al₂O₃. These checks, and any counts of repeated searches, are from calculations in our DFT code, another code. On our DFT code's structures for 81 cases, VASP's barriers and energies differed from that code's by a mean 0.016 eV in r²SCAN+rVV10 (1.4% of their mean size), by 0.009 eV or less in HSE06-D3(BJ) and RPBE (under 1%), and by 0.031 eV in rev-vdW-DF2 (3%). In the 38 quickest of 64 cases that were repeated whole, r²SCAN+rVV10's values differed by a median 0.013 eV (1%). But three of those searches ended with another path or site, and had values up to fourfold, or 1.5 eV, apart.", "In 97 random steps of this kind, searched with one potential, a second search with twice the tries found a path more than 0.1 eV lower, or one with no barrier, in 16, where barriers averaged 0.9 eV. Three slower ones hadn't ended, and neither search can find a mechanism that wasn't among its routes.", "In our DFT code, a finer k-mesh moved barriers and reaction energies by under 0.01 eV on average (under 1%), and by 0.17 eV at most.", "Energies are electronic ones, extrapolated to no smearing, with no zero-point, thermal or entropy terms and no spin–orbit coupling. They hold for this slab and coverage, and the slab's size wasn't varied for this case."], "doubts": ["Some of these results are doubtful; see the notes after them."], "reacting_bonds": {"site_and_mechanism": "at an OH bonded to one Sn, with that group's own hydrogen", "bonds_to_form": ["H113–N121", "Sn119–O111"], "bonds_to_break": ["O111–H113"], "bonds_free_to_break_or_stay": ["Sn119–N121"]}, "outcome": "One saddle was found on the path. The path's largest rise is from the path's end to the products apart.", "values": [{"quantity": "barrier", "definition": "The energy of the saddle less that of the adsorbed complex. The path itself starts 0.21 eV above the latter, and no barrier between those two was calculated. In RPBE, another of the path's saddles or minima gives a larger value, which is the one given.", "eV": {"r²SCAN+rVV10": 0.28, "HSE06-D3(BJ)": 0.24, "rev-vdW-DF2": 0.19, "RPBE": 0.14}, "agreement": "The slab's 3 methods with dispersion span 0.09 eV, or 32% of r²SCAN+rVV10's value.", "zero_point_term_to_add_eV": {"r²SCAN+rVV10": -0.1}}, {"quantity": "saddle's energy from the gas", "definition": "The energy of the saddle less that of the reactants apart. It's negative where the saddle lies below the gas's level.", "eV": {"r²SCAN+rVV10": -1.91, "HSE06-D3(BJ)": -1.59, "rev-vdW-DF2": -1.68, "RPBE": 0.18}, "agreement": "The slab's 3 methods with dispersion agree on the sign, and span 0.32 eV, or 17% of r²SCAN+rVV10's value. RPBE, without dispersion, has the opposite sign to r²SCAN+rVV10."}, {"quantity": "reverse barrier", "definition": "The energy of the saddle less that of the path's end.", "eV": {"r²SCAN+rVV10": 0.88, "HSE06-D3(BJ)": 0.88, "rev-vdW-DF2": 0.82, "RPBE": 0.76}, "agreement": "The slab's 3 methods with dispersion span 0.06 eV, or 7% of r²SCAN+rVV10's value.", "zero_point_term_to_add_eV": {"r²SCAN+rVV10": -0.17}}, {"quantity": "largest rise", "definition": "Each method's own largest rise from one state to a later one, between the reactants and the products, among the states that it calculated. In r²SCAN+rVV10 it's from the path's end to the products apart.", "eV": {"r²SCAN+rVV10": 1.42, "HSE06-D3(BJ)": 1.33, "rev-vdW-DF2": 1.3, "RPBE": 0.34}, "agreement": "The slab's 3 methods with dispersion span 0.12 eV, or 8% of r²SCAN+rVV10's value.", "zero_point_term_to_add_eV": {"r²SCAN+rVV10": -0.09}}, {"quantity": "adsorption energy", "definition": "The energy of the adsorbed complex less that of the reactants apart. It's negative where the gas binds, before it reacts. Only places near the reacting sites were searched.", "eV": {"r²SCAN+rVV10": -2.19, "HSE06-D3(BJ)": -1.83, "rev-vdW-DF2": -1.87, "RPBE": 0.27}, "agreement": "The slab's 3 methods with dispersion agree on the sign, and span 0.36 eV, or 16% of r²SCAN+rVV10's value. RPBE, without dispersion, has the opposite sign to r²SCAN+rVV10."}, {"quantity": "reaction energy", "definition": "The energy of the products apart less that of the reactants apart. It's negative where the step releases energy. The surface after was relaxed from this path's end, and may not be in its lowest form.", "eV": {"r²SCAN+rVV10": -1.37, "HSE06-D3(BJ)": -1.14, "rev-vdW-DF2": -1.21, "RPBE": -0.24}, "agreement": "The slab's 3 methods with dispersion agree on the sign, and span 0.23 eV, or 17% of r²SCAN+rVV10's value. RPBE, without dispersion, has the same sign as r²SCAN+rVV10."}, {"quantity": "reaction energy to the lowest product found", "definition": "The same equation's energy, to the lowest product of a separate search over sites and conformers, which a learned potential proposed and DFT relaxed. No path to that product was calculated. This case's series take this value. Its route or site, before it relaxed: at an OH on Sn, with the proton of a neighbour, an OH bonded to one Si and one Sn, with the protons on and beside the graft free to move. In it O103 is bonded to Si81, Sn119 and Sn110; O104 is bonded to H115 and Si82; O111 is bonded to H113 and Sn110; H113 is bonded to O111; O114 is bonded to H116, Sn110 and Sn119; H115 is bonded to O104; H116 is bonded to O114; O117 is bonded to H118 and Sn110; H118 is bonded to O117; Sn119 is bonded to N121, N139, O103, N148 and O114.", "eV": {"r²SCAN+rVV10": -2.14, "HSE06-D3(BJ)": -1.93, "rev-vdW-DF2": -1.92, "RPBE": -0.51}, "agreement": "The slab's 3 methods with dispersion agree on the sign, and span 0.22 eV, or 10% of r²SCAN+rVV10's value. RPBE, without dispersion, has the same sign as r²SCAN+rVV10."}, {"quantity": "reaction energy before anything leaves", "definition": "The energy of the path's end less that of the reactants apart.", "eV": {"r²SCAN+rVV10": -2.79, "HSE06-D3(BJ)": -2.46, "rev-vdW-DF2": -2.5, "RPBE": -0.58}, "agreement": "The slab's 3 methods with dispersion agree on the sign, and span 0.33 eV, or 12% of r²SCAN+rVV10's value. RPBE, without dispersion, has the same sign as r²SCAN+rVV10."}, {"quantity": "desorption energy of what leaves", "definition": "The energy of the products apart less that of the path's end. It includes the surface's relaxation afterwards, and no barrier to it was searched for.", "eV": {"r²SCAN+rVV10": 1.42, "HSE06-D3(BJ)": 1.33, "rev-vdW-DF2": 1.3, "RPBE": 0.34}, "agreement": "The slab's 3 methods with dispersion agree on the sign, and span 0.12 eV, or 8% of r²SCAN+rVV10's value. RPBE, without dispersion, has the same sign as r²SCAN+rVV10.", "zero_point_term_to_add_eV": {"r²SCAN+rVV10": -0.09}}], "rate_constants": {"about": "log₁₀ of rates in s⁻¹ over one saddle at one site, by harmonic transition-state theory. Each takes its method's energies, and r²SCAN+rVV10's quantum vibrations of the atoms that the zero-point terms cover, with those under 50 cm⁻¹ raised to that. The spread is that of the methods with dispersion. It isn't the whole error, since tunnelling, other paths, anharmonic motion and the other atoms' entropy are left out. None is given where a barrier is too low for the theory, or from a molecule that the method binds by under 3kT. They haven't been checked against measurements, and aren't rates of growth or etching.", "tables": [{"of": "From the adsorbed complex over the saddle. The molecule can desorb instead, so this doesn't rank gases by how readily they react. In RPBE another saddle or minimum gives a larger rise, so there the step is probably slower. The products lie above this saddle, so the whole step can be far slower.", "rates": [{"celsius": 100, "log10_per_second": {"r²SCAN+rVV10": 10.7, "HSE06-D3(BJ)": 11.2, "rev-vdW-DF2": 11.9, "RPBE": null}, "spread_in_decades": 1.2}, {"celsius": 200, "log10_per_second": {"r²SCAN+rVV10": 11.3, "HSE06-D3(BJ)": 11.7, "rev-vdW-DF2": null, "RPBE": null}}, {"celsius": 300, "log10_per_second": {"r²SCAN+rVV10": 11.6, "HSE06-D3(BJ)": 12.0, "rev-vdW-DF2": null, "RPBE": null}}, {"celsius": 400, "log10_per_second": {"r²SCAN+rVV10": 11.9, "HSE06-D3(BJ)": 12.2, "rev-vdW-DF2": null, "RPBE": null}}]}, {"of": "Backwards from the path's end over the saddle. The molecule can desorb instead, so this doesn't rank gases by how readily they react.", "rates": [{"celsius": 100, "log10_per_second": {"r²SCAN+rVV10": 3.0, "HSE06-D3(BJ)": 3.0, "rev-vdW-DF2": 3.7, "RPBE": 4.5}, "spread_in_decades": 0.7}, {"celsius": 200, "log10_per_second": {"r²SCAN+rVV10": 5.0, "HSE06-D3(BJ)": 5.0, "rev-vdW-DF2": 5.6, "RPBE": 6.3}, "spread_in_decades": 0.6}, {"celsius": 300, "log10_per_second": {"r²SCAN+rVV10": 6.4, "HSE06-D3(BJ)": 6.4, "rev-vdW-DF2": 6.9, "RPBE": 7.4}, "spread_in_decades": 0.5}, {"celsius": 400, "log10_per_second": {"r²SCAN+rVV10": 7.4, "HSE06-D3(BJ)": 7.4, "rev-vdW-DF2": 7.8, "RPBE": 8.2}, "spread_in_decades": 0.4}]}]}, "notes": ["In the search for the lowest product the protons around the graft could move. So its bridging O usually keeps an H, with a neighbouring group having lost one instead, and the graft can gain a further bond to the surface. The equation shows neither.", "HSE06-D3(BJ)'s exact exchange is on VASP's coarser grid (PRECFOCK = Fast). "], "states": {"about": "All of these are r²SCAN+rVV10's, unless a key names another method. An atom's number is its place in the cell, and a bonded neighbour is any atom within about 1.3 times the sum of the covalent radii, which at a saddle can be a mere contact. Energies count from the surface before the step, with any arriving gas far away. An imaginary wavenumber is from DFT's curvature along a direction that the optimiser's model gave, so its size is roughly a lower limit. Stiff vibrations are the harmonic ones above 1300 cm⁻¹, of the atoms around the reacting bonds alone. A slab's gap and edges are those of the whole thin slab at its k-points, surface states and underside included, so they aren't the material's own. Where a molecule has no bound empty level, its LUMO is a state of its box. The dipole is the whole cell's, and is positive where its positive end is on top. Bader's charges are from VASP's smooth valence density, in basins that critic2 found, and in tests lay up to 0.23 e from those of our DFT code (about 6% of Si's, and 10% of H's). ", "in_order": [{"state": "the surface before the step", "is": "a minimum", "lengths_Å": {"O111–H113": 0.97}, "stiff_vibrations_per_cm": [3759], "bonded_neighbours_Å": {"O111": "H113 0.97, Sn110 1.99", "H113": "O111 0.97"}, "bader_charges_e": {"O111": -1.26, "H113": 0.65}, "gap_eV": {"r²SCAN+rVV10": 4.95, "HSE06-D3(BJ)": 6.18}, "band_edges_from_the_vacuum_eV": {"r²SCAN+rVV10": {"highest_filled": -7.86, "lowest_empty": -2.91}, "HSE06-D3(BJ)": {"highest_filled": -8.82, "lowest_empty": -2.64}}, "dipole_e_Å": 0.1}, {"state": "the arriving gas", "is": "a molecule of SnC₈H₂₄N₄", "lengths_Å": {"Sn119–N121": 2.04}, "bonded_neighbours_Å": {"Sn119": "N121 2.04, N148 2.04, N130 2.04, N139 2.04", "N121": "C122 1.45, C120 1.45, Sn119 2.04"}, "bader_charges_e": {"Sn119": 2.08, "N121": -1.27}, "homo_lumo_gap_eV": {"r²SCAN+rVV10": 3.87, "HSE06-D3(BJ)": 4.81}}, {"state": "the adsorbed complex", "is": "a minimum off the path, the lowest that was found with the gas whole, which may lie at another site", "energy_eV": -2.19, "lengths_Å": {"Sn119–N121": 2.14, "N139–Sn110": 2.14, "Sn119–O117": 2.28}, "bonded_neighbours_Å": {"Sn110": "O98 1.98, O114 2.00, O117 2.07, O111 2.15, O103 2.38, N139 2.14", "O117": "H118 0.96, Sn110 2.07, Sn119 2.28", "Sn119": "N148 2.04, N130 2.05, N121 2.14, N139 2.43, O117 2.28, O111 2.30", "N121": "C122 1.46, C120 1.47, Sn119 2.14", "N139": "C140 1.47, C138 1.47, Sn110 2.14, Sn119 2.43"}, "bader_charges_e": {"Sn110": 2.47, "O117": -1.3, "Sn119": 2.23, "N121": -1.22, "N139": -1.23, "sum over the atoms from the gas": 0.23}, "gap_eV": {"r²SCAN+rVV10": 2.41, "HSE06-D3(BJ)": 3.36}, "dipole_e_Å": 0.39, "other_bonds_since_the_reactants": "Sn110–N139 and O117–Sn119 formed"}, {"state": "the path's start", "is": "a minimum", "energy_eV": -1.98, "lengths_Å": {"H113–N121": 1.91, "Sn119–O111": 2.5, "O111–H113": 0.99, "Sn119–N121": 2.11}, "bonded_neighbours_Å": {"O111": "H113 0.99, Sn110 2.08, Sn119 2.50", "H113": "O111 0.99", "Sn119": "N130 2.05, N139 2.05, N121 2.11, N148 2.29, O117 2.32, O111 2.50", "N121": "C120 1.46, C122 1.46, Sn119 2.11"}, "bader_charges_e": {"O111": -1.34, "H113": 0.67, "Sn119": 2.19, "N121": -1.23, "sum over the atoms from the gas": 0.19}, "gap_eV": {"r²SCAN+rVV10": 2.77, "HSE06-D3(BJ)": 3.73}, "dipole_e_Å": 0.42, "other_bonds_since_the_reactants": "Sn110–N148 and O117–Sn119 formed"}, {"state": "the saddle", "is": "a saddle", "energy_eV": -1.91, "lengths_Å": {"H113–N121": 1.42, "Sn119–O111": 2.4, "O111–H113": 1.13, "Sn119–N121": 2.15}, "angles_deg": {"O111–H113–N121": 145, "Sn119–N121–H113": 77, "H113–O111–Sn119": 71, "N121–Sn119–O111": 64}, "imaginary_wavenumber_per_cm": 600, "bonded_neighbours_Å": {"O111": "H113 1.13, Sn110 2.05, Sn119 2.40", "H113": "O111 1.13", "Sn119": "N130 2.05, N139 2.05, N121 2.15, N148 2.26, O117 2.36, O111 2.40", "N121": "C120 1.46, C122 1.47, Sn119 2.15"}, "bader_charges_e": {"O111": -1.3, "H113": 0.59, "Sn119": 2.19, "N121": -1.23}, "gap_eV": {"r²SCAN+rVV10": 2.96, "HSE06-D3(BJ)": 3.92}, "dipole_e_Å": 0.56, "other_bonds_since_the_reactants": "Sn110–N148 and O117–Sn119 formed"}, {"state": "the path's end", "is": "a minimum", "energy_eV": -2.79, "lengths_Å": {"H113–N121": 1.02, "Sn119–O111": 2.08, "O111–H113": 2.49, "Sn119–N121": 2.32}, "bonded_neighbours_Å": {"O111": "Sn110 2.03, Sn119 2.08", "H113": "N121 1.02", "Sn119": "N130 2.05, N139 2.05, N148 2.28, N121 2.32, O111 2.08, O117 2.33", "N121": "H113 1.02, C120 1.48, C122 1.48, Sn119 2.32"}, "bader_charges_e": {"O111": -1.26, "H113": 0.48, "Sn119": 2.27, "N121": -1.2}, "gap_eV": {"r²SCAN+rVV10": 2.98, "HSE06-D3(BJ)": 3.94}, "dipole_e_Å": 0.58, "other_bonds_since_the_reactants": "Sn110–N148 and O117–Sn119 formed"}, {"state": "the surface after the step", "is": "a minimum", "lengths_Å": {"Sn119–O111": 2.01}, "bonded_neighbours_Å": {"O111": "Sn119 2.01, Sn110 2.06", "Sn119": "O111 2.01, O117 2.38, N139 2.02, N130 2.03, N148 2.19"}, "bader_charges_e": {"O111": -1.23, "Sn119": 2.19}, "gap_eV": {"r²SCAN+rVV10": 2.83, "HSE06-D3(BJ)": 3.81}, "band_edges_from_the_vacuum_eV": {"r²SCAN+rVV10": {"highest_filled": -4.68, "lowest_empty": -1.85}, "HSE06-D3(BJ)": {"highest_filled": -5.37, "lowest_empty": -1.57}}, "dipole_e_Å": 0.8, "other_bonds_since_the_reactants": "Sn110–N148 and O117–Sn119 formed"}, {"state": "the leaving gas", "is": "a molecule of C₂H₇N", "lengths_Å": {"H113–N121": 1.01}, "bonded_neighbours_Å": {"H113": "N121 1.01", "N121": "H113 1.01, C122 1.45, C120 1.45"}, "bader_charges_e": {"H113": 0.39, "N121": -1.14}, "homo_lumo_gap_eV": {"r²SCAN+rVV10": 5.13, "HSE06-D3(BJ)": 5.61}}]}, "structures": {"about": "Positions in Å of the reacting groups and the atoms that hold them, with the vacuum along +z. The slab is periodic in its plane, so two bonded atoms may be printed a cell apart. The minima and saddles are r²SCAN+rVV10's.", "the path's start": "Sn110 2.77 11.26 15.33; O111 3.15 9.21 15.20; H113 2.28 8.72 15.18; O117 1.33 10.75 16.72; Sn119 2.64 9.08 17.65; C120 -0.01 7.79 17.13; N121 1.34 7.82 16.58; C122 1.81 6.45 16.36; H123 -0.10 7.17 18.03; H124 -0.70 7.38 16.38; H125 -0.35 8.80 17.39; H126 2.74 6.45 15.79; H127 1.06 5.90 15.78; H128 2.00 5.89 17.30; C129 5.06 7.17 17.24; N130 4.24 7.91 18.17; C131 4.91 8.11 19.43; H132 4.63 7.15 16.24; H133 5.19 6.12 17.57; H134 6.08 7.60 17.15; H135 5.92 8.54 19.31; H136 4.34 8.79 20.08; H137 5.04 7.16 19.97; C138 0.94 10.51 19.80; N139 1.92 9.48 19.52; C140 1.68 8.30 20.35; H141 1.03 10.84 20.84; H142 1.07 11.37 19.15; H143 -0.10 10.16 19.67; H144 1.86 8.53 21.41; H145 2.34 7.48 20.07; H146 0.64 7.94 20.27; C147 5.31 10.59 17.00; N148 3.89 10.94 17.16; C149 3.76 12.02 18.15; H150 5.43 9.75 16.31; H151 5.74 10.29 17.97; H152 5.88 11.45 16.62; H153 2.73 12.39 18.17; H154 4.43 12.85 17.91; H155 4.01 11.65 19.15", "the saddle": "Sn110 2.78 11.19 15.33; O111 3.26 9.20 15.17; H113 2.39 8.50 15.34; O117 1.40 10.56 16.73; Sn119 2.91 8.93 17.53; C120 0.33 7.52 16.54; N121 1.77 7.61 16.26; C122 2.32 6.28 16.03; H123 0.12 6.76 17.30; H124 -0.22 7.24 15.63; H125 -0.06 8.47 16.91; H126 3.36 6.35 15.69; H127 1.75 5.78 15.24; H128 2.30 5.65 16.93; C129 5.53 7.33 17.04; N130 4.57 7.83 18.00; C131 5.14 7.94 19.32; H132 5.15 7.38 16.02; H133 5.79 6.28 17.25; H134 6.47 7.90 17.07; H135 6.07 8.54 19.32; H136 4.44 8.42 20.02; H137 5.40 6.95 19.72; C138 0.96 9.92 19.71; N139 2.04 9.01 19.39; C140 1.80 7.69 19.96; H141 0.89 10.03 20.80; H142 1.12 10.90 19.27; H143 -0.03 9.56 19.36; H144 1.81 7.75 21.06; H145 2.57 6.98 19.65; H146 0.82 7.27 19.68; C147 5.38 10.72 17.05; N148 3.93 10.92 17.19; C149 3.66 11.92 18.23; H150 5.59 9.94 16.32; H151 5.83 10.42 18.00; H152 5.86 11.65 16.72; H153 2.61 12.18 18.24; H154 4.25 12.83 18.05; H155 3.94 11.54 19.22", "the path's end": "Sn110 2.75 11.11 15.28; O111 3.14 9.12 15.15; H113 1.33 7.41 15.21; O117 1.23 10.43 16.55; Sn119 2.72 8.74 17.15; C120 -0.09 7.29 16.68; N121 1.30 7.17 16.20; C122 1.78 5.78 16.35; H123 -0.11 7.09 17.75; H124 -0.74 6.59 16.16; H125 -0.45 8.31 16.52; H126 2.73 5.66 15.83; H127 1.05 5.08 15.92; H128 1.93 5.56 17.41; C129 5.08 6.84 16.60; N130 4.27 7.48 17.60; C131 4.98 7.62 18.85; H132 4.57 6.78 15.63; H133 5.34 5.81 16.90; H134 6.03 7.37 16.41; H135 5.97 8.09 18.72; H136 4.41 8.23 19.56; H137 5.15 6.64 19.33; C138 0.77 9.59 19.43; N139 1.83 8.70 19.00; C140 1.81 7.46 19.75; H141 0.91 9.86 20.49; H142 0.75 10.50 18.84; H143 -0.23 9.12 19.35; H144 2.05 7.65 20.81; H145 2.55 6.76 19.36; H146 0.82 6.97 19.73; C147 5.22 10.60 17.13; N148 3.76 10.77 17.20; C149 3.42 11.69 18.29; H150 5.47 9.82 16.40; H151 5.62 10.29 18.10; H152 5.71 11.53 16.83; H153 2.36 11.94 18.25; H154 4.01 12.62 18.22; H155 3.63 11.23 19.26"}, "notes_on_the_results": {"doubts": ["One of the potential's lowest adsorbed complexes reacted as DFT relaxed it, by this step or another, so there may be a way with no barrier, or a deeper well before the saddle.", "This path's product lies 0.8 eV above the lowest that was found in r²SCAN+rVV10, so the rise to it is this path's alone, and the step's may be far lower.", "The prepared hydroxide is metastable. "]}, "run_times": ["search for the lowest product with the learned potential PET-MAD and D3(BJ), 5 runs (117 to 155 atoms): 303 to 1,214 s each on 16 vCPUs (AMD EPYC, Intel Xeon).", "first guesses at the step's saddles with the learned potential PET-MAD and D3(BJ), 5 runs (117 to 155 atoms): 368 to 711 s each on 16 vCPUs (AMD EPYC, Intel Xeon).", "relaxations with a learned potential, and not DFT, 6 runs (115 to 155 atoms): 22 to 45 s each on one shared H100.", "checks of the proposed structures with the learned potential PET-MAD and D3(BJ), 6 runs (117 to 155 atoms): 37 to 582 s each on 8 vCPUs (AMD EPYC).", "r²SCAN+rVV10 relaxation in VASP, with the learned potential PET-MAD choosing the steps, 31 runs (112 to 155 atoms): 255 to 2,134 s each on 32 vCPUs (AMD EPYC, Intel Xeon).", "r²SCAN+rVV10 single point in VASP, after a rough start in RPBE, 34 runs (112 to 155 atoms): 184 to 1,160 s each on 32 vCPUs (AMD EPYC, Intel Xeon).", "r²SCAN+rVV10 relaxation of a molecule in VASP, with the learned potential PET-MAD choosing the steps, 7 runs (3 to 37 atoms): 92 to 3,261 s each on 8 vCPUs (AMD EPYC, Intel Xeon).", "r²SCAN+rVV10 single point of a molecule in VASP, after a rough start in RPBE, 5 runs (3 to 37 atoms): 86 to 3,541 s each on 8 vCPUs (AMD EPYC, Intel Xeon).", "search for the step's paths with the learned potential PET-MAD and D3(BJ) (155 atoms): 9,403 s on 16 vCPUs (AMD EPYC).", "searches for saddles and their ends with a learned potential, and not DFT, 3 runs (155 atoms): 33 to 466 s each on one shared H100.", "turning groups about their bonds, with no energies: 5 s on 4 vCPUs (AMD EPYC).", "r²SCAN+rVV10 search for saddles and their ends in VASP, with the learned potential PET-MAD choosing the steps (155 atoms): 14,111 s on 32 vCPUs (Intel Xeon).", "relaxations with the learned potential PET-MAD and D3(BJ), 2 runs (145 atoms): 103 to 313 s each on 16 vCPUs (AMD EPYC, Intel Xeon).", "rev-vdW-DF2 single point in VASP, after a rough start in RPBE, 7 runs (118 to 155 atoms): 502 to 1,245 s each on 16 vCPUs (AMD EPYC, Intel Xeon).", "RPBE single point in VASP, after a rough start in RPBE, 7 runs (118 to 155 atoms): 224 to 885 s each on 16 vCPUs (AMD EPYC).", "HSE06-D3(BJ) single point in VASP, after a rough start in RPBE, 7 runs (118 to 155 atoms): 377 to 760 s each on 32 vCPUs (AMD EPYC, Intel Xeon).", "rev-vdW-DF2 single point of a molecule in VASP, after a rough start in RPBE, 2 runs (10 to 37 atoms): 49 to 3,101 s each on 8 vCPUs (AMD EPYC).", "RPBE single point of a molecule in VASP, after a rough start in RPBE, 2 runs (10 to 37 atoms): 40 to 1,656 s each on 8 vCPUs (AMD EPYC).", "HSE06-D3(BJ) single point of a molecule in VASP, after a rough start in RPBE, 2 runs (10 to 37 atoms): 54 to 210 s each on 8 vCPUs (AMD EPYC, Intel Xeon).", "r²SCAN+rVV10 force constants by finite differences in VASP, 6 runs (118 to 155 atoms): 1,644 to 15,004 s each on 32 vCPUs (AMD EPYC, Intel Xeon).", "r²SCAN+rVV10 force constants by finite differences in VASP, 2 runs (10 to 37 atoms): 2,364 to 6,824 s each on 8 vCPUs (AMD EPYC)."]}